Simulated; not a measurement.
{"material": "amorphous Al₀.₈Ca₀.₂O₁.₂N₀.₁₃ on GaN", "family": "amorphous insulators on GaN and silicon carbide", "design": {"channel": "GaN", "host": "Al", "guest": "Ca", "share": 0.2, "nitrogen": 0.1}, "what": "one periodic stack of amorphous Al₀.₈Ca₀.₂O₁.₂N₀.₁₃ and GaN(0001), with two interfaces", "formula": "Al44Ca11Ga120H18N128O74", "method": "Quenched from the melt with the learned potential PET-MAD, and partly relaxed in r²SCAN with the channel's inner planes held. The barriers use this stack's line-up, HSE06 edges for the channel, and dielectric-dependent PBE0 edges for the vibrating glass. The channel is two mirrored halves, whose backs are capped with hydrogen and face each other across a gap.", "check_against_measurements": {"summary": "Barriers for holes were compared with 18 photoemission values from three groups, mostly of simple oxides on GaN. A change of insulator within one group's values was 0.63 eV off, against 1.03 eV for predicting no change, but among the metal oxides alone it was hardly better than predicting no change. Barriers for electrons failed the same check (1.6 eV off, no better than no change), and oxynitrides, the interface's own dipole and the other properties are unchecked.", "properties": {"barrier for holes": {"bar": "missed, with an error in a change of 0.63 eV, where 0.5 was allowed and predicting no change gives 1.03", "least_change_taken_as_resolved": "0.65 eV"}}, "failed": {"barrier for electrons": "an error in a change of 1.63 eV, against a bar of 0.50 and 1.60 for predicting no change"}}, "known_limit": "Against 12 measured cases on GaN and SiC, ten of this method's conduction edges were within about 0.8 eV, as often high as low. MgO's was about 3 eV too low, and that of an oxide of Al and Ti 1.5 eV too high. So a change in the barrier for electrons between insulators was no better than predicting none.", "caveats": ["By our own rule, a cell is partly crystallised if its cations' strongest Bragg peak is over half a perfect crystal's. Glassy ones have 0.15 to 0.4 of it, and some lie between.", "The hybrid's gaps of these glasses can miss those of real films by about 2 eV either way. Silica's is 9.9 eV against a measured 8.9 (Afanas'ev and Stesmans, 2000), and MgO's barriers on GaN are 2.3 eV for holes and 0.1 for electrons, against a measured 1.2 and 2.8 (Supardan and colleagues, 2019)."], "against_photoemission": "This very pair wasn't compared. In the check's Al₂O₃ on GaN, the insulator's conduction edge over the channel's valence edge is 0.13 eV above the median of 3 series of measurements (whose values span 0.8 eV), and the barrier for holes is within 0.1 eV of the median of 2 series of measurements (whose values span 0.8 eV). Nitrogen moves the valence edge, and this design may miss by another amount.", "quench_ps": 13.8, "partly_crystallised": false, "strongest_bragg_peak_of_the_cations": 0.174, "barriers_ev": {"electrons": 3.08, "holes": -0.108}, "r2scan_gap_at_one_k_point_ev": 0.135, "largest_force_left_ev_angstrom": 0.128, "structure_from_learned_potential": {"lattice_angstrom": [[9.567, 5.524, 0.0], [-9.567, 5.524, 0.0], [0.0, 0.0, 48.57]], "sites_fractional": [["Ga", 0.0027, 0.4989, 0.5768], ["Ga", 0.1692, 0.8313, 0.5746], ["Ga", 0.0041, 0.9994, 0.5771], ["Ga", 0.1715, 0.3347, 0.5788], ["Ga", 0.3385, 0.6675, 0.5755], ["Ga", 0.3364, 0.1646, 0.5793], ["Ga", 0.5041, 0.5094, 0.5812], ["Ga", 0.6742, 0.8381, 0.577], ["Ga", 0.5076, 0.0025, 0.5777], ["Ga", 0.662, 0.3275, 0.578], ["Ga", 0.8339, 0.6649, 0.5761], ["Ga", 0.8388, 0.1715, 0.5741], ["N", 0.1691, 0.6648, 0.5637], ["N", 0.3392, 0.0007, 0.5648], ["N", 0.1714, 0.1658, 0.5657], ["N", 0.3367, 0.5001, 0.5648], ["N", 0.5053, 0.8362, 0.5641], ["N", 0.497, 0.3372, 0.5661], ["N", 0.6681, 0.6688, 0.5639], ["N", 0.8408, 0.0035, 0.5638], ["N", 0.6693, 0.1674, 0.5631], ["N", 0.8332, 0.4955, 0.5653], ["N", 0.0027, 0.8326, 0.5634], ["N", 0.0062, 0.3367, 0.5634], ["Ga", 0.1668, 0.6659, 0.5235], ["Ga", 0.335, 0.0012, 0.5242], ["Ga", 0.1677, 0.1668, 0.5248], ["Ga", 0.3343, 0.4992, 0.5245], ["Ga", 0.5011, 0.8343, 0.5239], ["Ga", 0.499, 0.3346, 0.5252], ["Ga", 0.6656, 0.6661, 0.5242], ["Ga", 0.8342, 0.9998, 0.5236], ["Ga", 0.6665, 0.167, 0.5235], ["Ga", 0.833, 0.4988, 0.5244], ["Ga", 0.9998, 0.8333, 0.5235], ["Ga", 0.0016, 0.3342, 0.5236], ["N", 0.0, 0.5, 0.511], ["N", 0.1667, 0.8333, 0.511], ["N", 0.0, 0.0, 0.511], ["N", 0.1667, 0.3333, 0.511], ["N", 0.3333, 0.6667, 0.511], ["N", 0.3333, 0.1667, 0.511], ["N", 0.5, 0.5, 0.511], ["N", 0.6667, 0.8333, 0.511], ["N", 0.5, 0.0, 0.511], ["N", 0.6667, 0.3333, 0.511], ["N", 0.8333, 0.6667, 0.511], ["N", 0.8333, 0.1667, 0.511], ["Ga", 0.0, 0.5, 0.4707], ["Ga", 0.1667, 0.8333, 0.4707], ["Ga", 0.0, 0.0, 0.4707], ["Ga", 0.1667, 0.3333, 0.4707], ["Ga", 0.3333, 0.6667, 0.4707], ["Ga", 0.3333, 0.1667, 0.4707], ["Ga", 0.5, 0.5, 0.4707], ["Ga", 0.6667, 0.8333, 0.4707], ["Ga", 0.5, 0.0, 0.4707], ["Ga", 0.6667, 0.3333, 0.4707], ["Ga", 0.8333, 0.6667, 0.4707], ["Ga", 0.8333, 0.1667, 0.4707], ["N", 0.1667, 0.6667, 0.4575], ["N", 0.3333, 1.0, 0.4575], ["N", 0.1667, 0.1667, 0.4575], ["N", 0.3333, 0.5, 0.4575], ["N", 0.5, 0.8333, 0.4575], ["N", 0.5, 0.3333, 0.4575], ["N", 0.6667, 0.6667, 0.4575], ["N", 0.8333, 1.0, 0.4575], ["N", 0.6667, 0.1667, 0.4575], ["N", 0.8333, 0.5, 0.4575], ["N", 0.0, 0.8333, 0.4575], ["N", 1.0, 0.3333, 0.4575], ["Ga", 0.1667, 0.6667, 0.4173], ["Ga", 0.3333, 1.0, 0.4173], ["Ga", 0.1667, 0.1667, 0.4173], ["Ga", 0.3333, 0.5, 0.4173], ["Ga", 0.5, 0.8333, 0.4173], ["Ga", 0.5, 0.3333, 0.4173], ["Ga", 0.6667, 0.6667, 0.4173], ["Ga", 0.8333, 1.0, 0.4173], ["Ga", 0.6667, 0.1667, 0.4173], ["Ga", 0.8333, 0.5, 0.4173], ["Ga", 0.0, 0.8333, 0.4173], ["Ga", 1.0, 0.3333, 0.4173], ["N", 0.0, 0.5, 0.4041], ["N", 0.1667, 0.8333, 0.4041], ["N", 0.0, 0.0, 0.4041], ["N", 0.1667, 0.3333, 0.4041], ["N", 0.3333, 0.6667, 0.4041], ["N", 0.3333, 0.1667, 0.4041], ["N", 0.5, 0.5, 0.4041], ["N", 0.6667, 0.8333, 0.4041], ["N", 0.5, 0.0, 0.4041], ["N", 0.6667, 0.3333, 0.4041], ["N", 0.8333, 0.6667, 0.4041], ["N", 0.8333, 0.1667, 0.4041], ["Ga", 0.0, 0.5, 0.3638], ["Ga", 0.1667, 0.8333, 0.3638], ["Ga", 0.0, 0.0, 0.3638], ["Ga", 0.1667, 0.3333, 0.3638], ["Ga", 0.3333, 0.6667, 0.3638], ["Ga", 0.3333, 0.1667, 0.3638], ["Ga", 0.5, 0.5, 0.3638], ["Ga", 0.6667, 0.8333, 0.3638], ["Ga", 0.5, 0.0, 0.3638], ["Ga", 0.6667, 0.3333, 0.3638], ["Ga", 0.8333, 0.6667, 0.3638], ["Ga", 0.8333, 0.1667, 0.3638], ["N", 0.1667, 0.6667, 0.3506], ["N", 0.3333, 1.0, 0.3506], ["N", 0.1667, 0.1667, 0.3506], ["N", 0.3333, 0.5, 0.3506], ["N", 0.5, 0.8333, 0.3506], ["N", 0.5, 0.3333, 0.3506], ["N", 0.6667, 0.6667, 0.3506], ["N", 0.8333, 1.0, 0.3506], ["N", 0.6667, 0.1667, 0.3506], ["N", 0.8333, 0.5, 0.3506], ["N", 0.0, 0.8333, 0.3506], ["N", 1.0, 0.3333, 0.3506], ["H", 0.3333, 1.0, 0.3296], ["H", 0.1667, 0.1667, 0.3296], ["H", 0.3333, 0.5, 0.3296], ["H", 0.5, 0.8333, 0.3296], ["H", 0.6667, 0.6667, 0.3296], ["H", 0.6667, 0.1667, 0.3296], ["H", 0.8333, 0.5, 0.3296], ["H", 0.0, 0.8333, 0.3296], ["H", 1.0, 0.3333, 0.3296], ["Ga", 0.0084, 0.5072, 0.9988], ["Ga", 0.1726, 0.8421, 0.9977], ["Ga", 0.0025, 0.0045, 0.9974], ["Ga", 0.1688, 0.3356, 0.0073], ["Ga", 0.3319, 0.669, 0.9989], ["Ga", 0.3395, 0.1699, 0.0014], ["Ga", 0.5023, 0.5026, 0.9984], ["Ga", 0.6672, 0.8368, 0.9983], ["Ga", 0.5027, 0.0022, 0.9991], ["Ga", 0.6722, 0.3355, 0.0017], ["Ga", 0.836, 0.6711, 0.0069], ["Ga", 0.8352, 0.1687, 0.0021], ["N", 0.1687, 0.6733, 0.0121], ["N", 0.3369, 0.0028, 0.0139], ["N", 0.1698, 0.1682, 0.0133], ["N", 0.3355, 0.504, 0.0134], ["N", 0.4993, 0.8336, 0.0125], ["N", 0.5055, 0.3393, 0.013], ["N", 0.6682, 0.67, 0.0132], ["N", 0.8362, 0.0001, 0.0125], ["N", 0.6681, 0.1678, 0.0145], ["N", 0.8399, 0.5041, 0.0128], ["N", 0.0032, 0.8389, 0.0127], ["N", 0.004, 0.3405, 0.0143], ["Ga", 0.1674, 0.6682, 0.0528], ["Ga", 0.3343, 0.9996, 0.0534], ["Ga", 0.1668, 0.1649, 0.0542], ["Ga", 0.3354, 0.5026, 0.0541], ["Ga", 0.5, 0.834, 0.0528], ["Ga", 0.5006, 0.3343, 0.0534], ["Ga", 0.6653, 0.6674, 0.0539], ["Ga", 0.8336, 0.999, 0.053], ["Ga", 0.6657, 0.1655, 0.054], ["Ga", 0.8343, 0.4991, 0.0542], ["Ga", 0.0029, 0.8361, 0.0536], ["Ga", 0.9991, 0.3343, 0.0546], ["N", 0.0, 0.5, 0.0666], ["N", 0.1667, 0.8333, 0.0666], ["N", 0.0, 0.0, 0.0666], ["N", 0.1667, 0.3333, 0.0666], ["N", 0.3333, 0.6667, 0.0666], ["N", 0.3333, 0.1667, 0.0666], ["N", 0.5, 0.5, 0.0666], ["N", 0.6667, 0.8333, 0.0666], ["N", 0.5, 0.0, 0.0666], ["N", 0.6667, 0.3333, 0.0666], ["N", 0.8333, 0.6667, 0.0666], ["N", 0.8333, 0.1667, 0.0666], ["Ga", 0.0, 0.5, 0.1069], ["Ga", 0.1667, 0.8333, 0.1069], ["Ga", 0.0, 0.0, 0.1069], ["Ga", 0.1667, 0.3333, 0.1069], ["Ga", 0.3333, 0.6667, 0.1069], ["Ga", 0.3333, 0.1667, 0.1069], ["Ga", 0.5, 0.5, 0.1069], ["Ga", 0.6667, 0.8333, 0.1069], ["Ga", 0.5, 0.0, 0.1069], ["Ga", 0.6667, 0.3333, 0.1069], ["Ga", 0.8333, 0.6667, 0.1069], ["Ga", 0.8333, 0.1667, 0.1069], ["N", 0.1667, 0.6667, 0.1201], ["N", 0.3333, 1.0, 0.1201], ["N", 0.1667, 0.1667, 0.1201], ["N", 0.3333, 0.5, 0.1201], ["N", 0.5, 0.8333, 0.1201], ["N", 0.5, 0.3333, 0.1201], ["N", 0.6667, 0.6667, 0.1201], ["N", 0.8333, 1.0, 0.1201], ["N", 0.6667, 0.1667, 0.1201], ["N", 0.8333, 0.5, 0.1201], ["N", 0.0, 0.8333, 0.1201], ["N", 1.0, 0.3333, 0.1201], ["Ga", 0.1667, 0.6667, 0.1604], ["Ga", 0.3333, 1.0, 0.1604], ["Ga", 0.1667, 0.1667, 0.1604], ["Ga", 0.3333, 0.5, 0.1604], ["Ga", 0.5, 0.8333, 0.1604], ["Ga", 0.5, 0.3333, 0.1604], ["Ga", 0.6667, 0.6667, 0.1604], ["Ga", 0.8333, 1.0, 0.1604], ["Ga", 0.6667, 0.1667, 0.1604], ["Ga", 0.8333, 0.5, 0.1604], ["Ga", 0.0, 0.8333, 0.1604], ["Ga", 1.0, 0.3333, 0.1604], ["N", 0.0, 0.5, 0.1736], ["N", 0.1667, 0.8333, 0.1736], ["N", 0.0, 0.0, 0.1736], ["N", 0.1667, 0.3333, 0.1736], ["N", 0.3333, 0.6667, 0.1736], ["N", 0.3333, 0.1667, 0.1736], ["N", 0.5, 0.5, 0.1736], ["N", 0.6667, 0.8333, 0.1736], ["N", 0.5, 0.0, 0.1736], ["N", 0.6667, 0.3333, 0.1736], ["N", 0.8333, 0.6667, 0.1736], ["N", 0.8333, 0.1667, 0.1736], ["Ga", 0.0, 0.5, 0.2139], ["Ga", 0.1667, 0.8333, 0.2139], ["Ga", 0.0, 0.0, 0.2139], ["Ga", 0.1667, 0.3333, 0.2139], ["Ga", 0.3333, 0.6667, 0.2139], ["Ga", 0.3333, 0.1667, 0.2139], ["Ga", 0.5, 0.5, 0.2139], ["Ga", 0.6667, 0.8333, 0.2139], ["Ga", 0.5, 0.0, 0.2139], ["Ga", 0.6667, 0.3333, 0.2139], ["Ga", 0.8333, 0.6667, 0.2139], ["Ga", 0.8333, 0.1667, 0.2139], ["N", 0.1667, 0.6667, 0.2271], ["N", 0.3333, 1.0, 0.2271], ["N", 0.1667, 0.1667, 0.2271], ["N", 0.3333, 0.5, 0.2271], ["N", 0.5, 0.8333, 0.2271], ["N", 0.5, 0.3333, 0.2271], ["N", 0.6667, 0.6667, 0.2271], ["N", 0.8333, 1.0, 0.2271], ["N", 0.6667, 0.1667, 0.2271], ["N", 0.8333, 0.5, 0.2271], ["N", 0.0, 0.8333, 0.2271], ["N", 1.0, 0.3333, 0.2271], ["H", 0.3333, 1.0, 0.2481], ["H", 0.1667, 0.1667, 0.2481], ["H", 0.3333, 0.5, 0.2481], ["H", 0.5, 0.8333, 0.2481], ["H", 0.6667, 0.6667, 0.2481], ["H", 0.6667, 0.1667, 0.2481], ["H", 0.8333, 0.5, 0.2481], ["H", 0.0, 0.8333, 0.2481], ["H", 1.0, 0.3333, 0.2481], ["N", 0.7585, 0.5712, 0.7626], ["Al", 0.3268, 0.4189, 0.8009], ["O", 0.4598, 0.5353, 0.8227], ["O", 0.5027, 0.7593, 0.6635], ["O", 0.1336, 0.8033, 0.8553], ["N", 0.3782, 0.0919, 0.8623], ["N", 0.8345, 0.2808, 0.9146], ["Al", 0.4445, 0.2141, 0.7897], ["O", 0.2371, 0.7467, 0.7643], ["Al", 0.1172, 0.4514, 0.8357], ["O", 0.1307, 0.9122, 0.6643], ["O", 0.4159, 0.7771, 0.8066], ["O", 0.6579, 0.1767, 0.7075], ["O", 0.3166, 0.1022, 0.6183], ["O", 0.145, 0.4559, 0.913], ["Al", 0.6097, 0.9089, 0.7441], ["O", 0.3448, 0.6868, 0.6144], ["O", 0.2012, 0.6903, 0.6621], ["O", 0.5728, 0.032, 0.832], ["O", 0.33, 0.3085, 0.8908], ["Al", 0.6707, 0.199, 0.8965], ["N", 0.6792, 0.2887, 0.8657], ["O", 0.798, 0.9865, 0.8558], ["Al", 0.8291, 0.8182, 0.6276], ["O", 0.1489, 0.325, 0.6155], ["O", 0.9334, 0.2309, 0.7105], ["Al", 0.5163, 0.1838, 0.9515], ["O", 0.6455, 0.8289, 0.961], ["Ca", 0.7916, 0.7993, 0.7645], ["O", 0.5201, 0.2666, 0.7568], ["O", 0.5613, 0.9889, 0.7679], ["O", 0.454, 0.4642, 0.736], ["O", 0.2857, 0.6053, 0.7224], ["Ca", 0.9217, 0.4705, 0.7787], ["O", 0.612, 0.0164, 0.8926], ["Al", 0.15, 0.6704, 0.8778], ["O", 0.8716, 0.7584, 0.8356], ["Al", 0.003, 0.3258, 0.6276], ["Al", 0.1685, 0.5849, 0.9361], ["O", 0.6912, 0.7934, 0.807], ["Al", 0.1845, 0.0223, 0.948], ["O", 0.5463, 0.0296, 0.6161], ["O", 0.9995, 0.5819, 0.7318], ["Ca", 0.3837, 0.5495, 0.8823], ["Al", 0.5974, 0.4397, 0.7442], ["Al", 0.1849, 0.6909, 0.7312], ["O", 0.417, 0.9865, 0.6633], ["Ca", 0.4546, 0.0508, 0.7344], ["Al", 0.9171, 0.1624, 0.7438], ["O", 0.5205, 0.1898, 0.9159], ["Al", 0.9962, 0.3196, 0.8974], ["O", 0.5085, 0.0275, 0.9616], ["Al", 0.1553, 0.1611, 0.8924], ["O", 0.0362, 0.5016, 0.616], ["Al", 0.8072, 0.2297, 0.6844], ["O", 0.3526, 0.1663, 0.9631], ["Al", 0.5418, 0.1784, 0.8424], ["O", 0.5144, 0.5599, 0.6184], ["Ca", 0.7032, 0.4834, 0.6424], ["O", 0.8236, 0.6693, 0.6133], ["Al", 0.5225, 0.7176, 0.8224], ["Ca", 0.2869, 0.5464, 0.6799], ["O", 0.575, 0.7371, 0.7469], ["O", 0.1547, 0.3365, 0.8148], ["O", 0.3215, 0.6544, 0.9603], ["O", 0.8458, 0.184, 0.6127], ["O", 0.4986, 0.5269, 0.9624], ["Al", 0.5111, 0.7119, 0.6289], ["O", 0.7595, 0.347, 0.6687], ["Al", 0.2635, 0.6554, 0.7892], ["Al", 0.4083, 0.5896, 0.7439], ["O", 0.8573, 0.196, 0.9658], ["O", 0.0654, 0.1575, 0.758], ["O", 0.9187, 0.2589, 0.7738], ["Al", 0.1527, 0.954, 0.6284], ["Ca", 0.2806, 0.2439, 0.7399], ["O", 0.1123, 0.5495, 0.8076], ["Al", 0.9746, 0.8706, 0.684], ["O", 0.0336, 0.0265, 0.9602], ["O", 0.8679, 0.5116, 0.826], ["Al", 0.8326, 0.8918, 0.8297], ["N", 0.0908, 0.0703, 0.8594], ["Al", 0.2488, 0.8555, 0.6765], ["O", 0.6847, 0.3238, 0.9633], ["Al", 0.3559, 0.2554, 0.6805], ["Ca", 0.8354, 0.0406, 0.9337], ["Al", 0.4793, 0.9598, 0.8], ["O", 0.9644, 0.5653, 0.8735], ["O", 0.3761, 0.0365, 0.795], ["O", 0.0107, 0.1689, 0.9036], ["Al", 0.4976, 0.6696, 0.9482], ["O", 0.3198, 0.5369, 0.7762], ["Ca", 0.6794, 0.535, 0.8126], ["Al", 0.8539, 0.3989, 0.8556], ["O", 0.7065, 0.0483, 0.6641], ["Al", 0.7041, 0.0331, 0.6277], ["O", 0.564, 0.2975, 0.8156], ["O", 0.5346, 0.7707, 0.8563], ["O", 0.0077, 0.4972, 0.9598], ["Al", 0.0294, 0.2053, 0.7908], ["N", 0.9749, 0.3133, 0.8572], ["O", 0.9444, 0.0631, 0.8136], ["O", 0.689, 0.4613, 0.7114], ["Al", 0.6223, 0.9521, 0.8599], ["O", 0.8249, 0.7788, 0.6623], ["N", 0.6886, 0.8614, 0.6167], ["Al", 0.1969, 0.9888, 0.8547], ["O", 0.2204, 0.067, 0.9131], ["O", 0.163, 0.8108, 0.6135], ["O", 0.7909, 0.9838, 0.7404], ["Al", 0.0448, 0.2069, 0.6858], ["Al", 0.4893, 0.1477, 0.6341], ["O", 0.6157, 0.2967, 0.6141], ["O", 0.4775, 0.7022, 0.915], ["O", 0.2458, 0.8473, 0.7116], ["Al", 0.8528, 0.6023, 0.7281], ["Al", 0.5322, 0.9298, 0.6764], ["O", 0.0028, 0.9586, 0.616], ["Ca", 0.4324, 0.8801, 0.9218], ["O", 0.4967, 0.2784, 0.6599], ["N", 0.2331, 0.307, 0.6871], ["O", 0.5444, 0.9023, 0.7109], ["Al", 0.3914, 0.1876, 0.8933], ["O", 0.421, 0.2048, 0.7076], ["O", 0.2064, 0.7212, 0.9117], ["O", 0.9713, 0.0251, 0.6874], ["O", 0.3286, 0.2783, 0.7868], ["Al", 0.8482, 0.3337, 0.9491], ["Al", 0.9586, 0.6718, 0.8453], ["Ca", 0.7283, 0.8535, 0.6973], ["O", 0.1763, 0.8714, 0.9612], ["O", 0.2226, 0.5838, 0.8593], ["Al", 0.97, 0.1359, 0.8501], ["Al", 0.1821, 0.6692, 0.6269], ["O", 0.9735, 0.2827, 0.6622], ["Al", 0.6147, 0.2958, 0.6934], ["O", 0.8976, 0.7701, 0.7141]]}, "structure_after_r2scan": {"lattice_angstrom": [[9.567, 5.524, 0.0], [-9.567, 5.524, 0.0], [0.0, 0.0, 48.57]], "sites_fractional": [["Ga", 0.9987, 0.4954, 0.5771], ["Ga", 0.1657, 0.8284, 0.575], ["Ga", 0.9997, 0.9959, 0.5776], ["Ga", 0.1666, 0.3312, 0.579], ["Ga", 0.3337, 0.6645, 0.5759], ["Ga", 0.3315, 0.1611, 0.5796], ["Ga", 0.5001, 0.5063, 0.5812], ["Ga", 0.6692, 0.8346, 0.5774], ["Ga", 0.5029, 1.0, 0.578], ["Ga", 0.6574, 0.3249, 0.5785], ["Ga", 0.8303, 0.6622, 0.5765], ["Ga", 0.8345, 0.168, 0.5745], ["N", 0.1651, 0.6619, 0.5638], ["N", 0.3353, 0.9978, 0.5647], ["N", 0.167, 0.1625, 0.5658], ["N", 0.3323, 0.4973, 0.5649], ["N", 0.5008, 0.8335, 0.5643], ["N", 0.4926, 0.3341, 0.566], ["N", 0.6647, 0.6663, 0.5639], ["N", 0.837, 0.0003, 0.564], ["N", 0.6654, 0.165, 0.5633], ["N", 0.8295, 0.4928, 0.5654], ["N", 0.9996, 0.8301, 0.5635], ["N", 0.0016, 0.3332, 0.5634], ["Ga", 0.1664, 0.6656, 0.5237], ["Ga", 0.3346, 0.0008, 0.5244], ["Ga", 0.1672, 0.1664, 0.525], ["Ga", 0.3338, 0.4989, 0.5248], ["Ga", 0.5006, 0.834, 0.5242], ["Ga", 0.4983, 0.3342, 0.5254], ["Ga", 0.6653, 0.666, 0.5244], ["Ga", 0.8339, 0.9995, 0.5239], ["Ga", 0.6661, 0.1668, 0.5238], ["Ga", 0.8324, 0.4985, 0.5247], ["Ga", 0.9994, 0.833, 0.5238], ["Ga", 0.001, 0.3338, 0.5238], ["N", 0.0, 0.5, 0.511], ["N", 0.1667, 0.8333, 0.511], ["N", 0.0, 0.0, 0.511], ["N", 0.1667, 0.3333, 0.511], ["N", 0.3333, 0.6667, 0.511], ["N", 0.3333, 0.1667, 0.511], ["N", 0.5, 0.5, 0.511], ["N", 0.6667, 0.8333, 0.511], ["N", 0.5, 0.0, 0.511], ["N", 0.6667, 0.3333, 0.511], ["N", 0.8333, 0.6667, 0.511], ["N", 0.8333, 0.1667, 0.511], ["Ga", 0.0, 0.5, 0.4707], ["Ga", 0.1667, 0.8333, 0.4707], ["Ga", 0.0, 0.0, 0.4707], ["Ga", 0.1667, 0.3333, 0.4707], ["Ga", 0.3333, 0.6667, 0.4707], ["Ga", 0.3333, 0.1667, 0.4707], ["Ga", 0.5, 0.5, 0.4707], ["Ga", 0.6667, 0.8333, 0.4707], ["Ga", 0.5, 0.0, 0.4707], ["Ga", 0.6667, 0.3333, 0.4707], ["Ga", 0.8333, 0.6667, 0.4707], ["Ga", 0.8333, 0.1667, 0.4707], ["N", 0.1667, 0.6667, 0.4575], ["N", 0.3333, 1.0, 0.4575], ["N", 0.1667, 0.1667, 0.4575], ["N", 0.3333, 0.5, 0.4575], ["N", 0.5, 0.8333, 0.4575], ["N", 0.5, 0.3333, 0.4575], ["N", 0.6667, 0.6667, 0.4575], ["N", 0.8333, 1.0, 0.4575], ["N", 0.6667, 0.1667, 0.4575], ["N", 0.8333, 0.5, 0.4575], ["N", 0.0, 0.8333, 0.4575], ["N", 1.0, 0.3333, 0.4575], ["Ga", 0.1667, 0.6667, 0.4173], ["Ga", 0.3333, 1.0, 0.4173], ["Ga", 0.1667, 0.1667, 0.4173], ["Ga", 0.3333, 0.5, 0.4173], ["Ga", 0.5, 0.8333, 0.4173], ["Ga", 0.5, 0.3333, 0.4173], ["Ga", 0.6667, 0.6667, 0.4173], ["Ga", 0.8333, 1.0, 0.4173], ["Ga", 0.6667, 0.1667, 0.4173], ["Ga", 0.8333, 0.5, 0.4173], ["Ga", 0.0, 0.8333, 0.4173], ["Ga", 1.0, 0.3333, 0.4173], ["N", 0.0, 0.5, 0.4041], ["N", 0.1667, 0.8333, 0.4041], ["N", 0.0, 0.0, 0.4041], ["N", 0.1667, 0.3333, 0.4041], ["N", 0.3333, 0.6667, 0.4041], ["N", 0.3333, 0.1667, 0.4041], ["N", 0.5, 0.5, 0.4041], ["N", 0.6667, 0.8333, 0.4041], ["N", 0.5, 0.0, 0.4041], ["N", 0.6667, 0.3333, 0.4041], ["N", 0.8333, 0.6667, 0.4041], ["N", 0.8333, 0.1667, 0.4041], ["Ga", 0.0, 0.5, 0.3638], ["Ga", 0.1667, 0.8333, 0.3638], ["Ga", 0.0, 0.0, 0.3638], ["Ga", 0.1667, 0.3333, 0.3638], ["Ga", 0.3333, 0.6667, 0.3638], ["Ga", 0.3333, 0.1667, 0.3638], ["Ga", 0.5, 0.5, 0.3638], ["Ga", 0.6667, 0.8333, 0.3638], ["Ga", 0.5, 0.0, 0.3638], ["Ga", 0.6667, 0.3333, 0.3638], ["Ga", 0.8333, 0.6667, 0.3638], ["Ga", 0.8333, 0.1667, 0.3638], ["N", 0.1667, 0.6667, 0.3506], ["N", 0.3333, 1.0, 0.3506], ["N", 0.1667, 0.1667, 0.3506], ["N", 0.3333, 0.5, 0.3506], ["N", 0.5, 0.8333, 0.3506], ["N", 0.5, 0.3333, 0.3506], ["N", 0.6667, 0.6667, 0.3506], ["N", 0.8333, 1.0, 0.3506], ["N", 0.6667, 0.1667, 0.3506], ["N", 0.8333, 0.5, 0.3506], ["N", 0.0, 0.8333, 0.3506], ["N", 1.0, 0.3333, 0.3506], ["H", 0.3333, 1.0, 0.3296], ["H", 0.1667, 0.1667, 0.3296], ["H", 0.3333, 0.5, 0.3296], ["H", 0.5, 0.8333, 0.3296], ["H", 0.6667, 0.6667, 0.3296], ["H", 0.6667, 0.1667, 0.3296], ["H", 0.8333, 0.5, 0.3296], ["H", 0.0, 0.8333, 0.3296], ["H", 1.0, 0.3333, 0.3296], ["Ga", 0.0061, 0.5059, 0.9986], ["Ga", 0.1714, 0.8412, 0.9977], ["Ga", 0.001, 0.0035, 0.9977], ["Ga", 0.1676, 0.3352, 0.0063], ["Ga", 0.3292, 0.6679, 0.9988], ["Ga", 0.3374, 0.1692, 0.0011], ["Ga", 0.5005, 0.5026, 0.998], ["Ga", 0.6651, 0.8359, 0.9978], ["Ga", 0.5007, 0.0009, 0.9987], ["Ga", 0.6697, 0.3338, 0.0014], ["Ga", 0.8349, 0.6705, 0.0064], ["Ga", 0.8332, 0.1666, 0.0015], ["N", 0.1663, 0.6719, 0.0123], ["N", 0.3359, 0.0025, 0.0139], ["N", 0.1691, 0.1688, 0.0135], ["N", 0.3339, 0.5035, 0.0134], ["N", 0.4973, 0.8328, 0.0125], ["N", 0.504, 0.3391, 0.0129], ["N", 0.6672, 0.6695, 0.0131], ["N", 0.8341, 0.9987, 0.0126], ["N", 0.6666, 0.1666, 0.0144], ["N", 0.8376, 0.5027, 0.0128], ["N", 0.0023, 0.8375, 0.013], ["N", 0.0025, 0.3391, 0.014], ["Ga", 0.1671, 0.6681, 0.0526], ["Ga", 0.3343, 0.9997, 0.0532], ["Ga", 0.1669, 0.1654, 0.0539], ["Ga", 0.3349, 0.5022, 0.0537], ["Ga", 0.4996, 0.834, 0.0526], ["Ga", 0.5003, 0.3343, 0.0531], ["Ga", 0.6651, 0.6675, 0.0535], ["Ga", 0.8331, 0.9988, 0.0527], ["Ga", 0.6654, 0.1653, 0.0537], ["Ga", 0.8341, 0.499, 0.0539], ["Ga", 0.0027, 0.8358, 0.0535], ["Ga", 0.9991, 0.3341, 0.0541], ["N", 0.0, 0.5, 0.0666], ["N", 0.1667, 0.8333, 0.0666], ["N", 0.0, 0.0, 0.0666], ["N", 0.1667, 0.3333, 0.0666], ["N", 0.3333, 0.6667, 0.0666], ["N", 0.3333, 0.1667, 0.0666], ["N", 0.5, 0.5, 0.0666], ["N", 0.6667, 0.8333, 0.0666], ["N", 0.5, 0.0, 0.0666], ["N", 0.6667, 0.3333, 0.0666], ["N", 0.8333, 0.6667, 0.0666], ["N", 0.8333, 0.1667, 0.0666], ["Ga", 0.0, 0.5, 0.1069], ["Ga", 0.1667, 0.8333, 0.1069], ["Ga", 0.0, 0.0, 0.1069], ["Ga", 0.1667, 0.3333, 0.1069], ["Ga", 0.3333, 0.6667, 0.1069], ["Ga", 0.3333, 0.1667, 0.1069], ["Ga", 0.5, 0.5, 0.1069], ["Ga", 0.6667, 0.8333, 0.1069], ["Ga", 0.5, 0.0, 0.1069], ["Ga", 0.6667, 0.3333, 0.1069], ["Ga", 0.8333, 0.6667, 0.1069], ["Ga", 0.8333, 0.1667, 0.1069], ["N", 0.1667, 0.6667, 0.1201], ["N", 0.3333, 1.0, 0.1201], ["N", 0.1667, 0.1667, 0.1201], ["N", 0.3333, 0.5, 0.1201], ["N", 0.5, 0.8333, 0.1201], ["N", 0.5, 0.3333, 0.1201], ["N", 0.6667, 0.6667, 0.1201], ["N", 0.8333, 1.0, 0.1201], ["N", 0.6667, 0.1667, 0.1201], ["N", 0.8333, 0.5, 0.1201], ["N", 0.0, 0.8333, 0.1201], ["N", 1.0, 0.3333, 0.1201], ["Ga", 0.1667, 0.6667, 0.1604], ["Ga", 0.3333, 1.0, 0.1604], ["Ga", 0.1667, 0.1667, 0.1604], ["Ga", 0.3333, 0.5, 0.1604], ["Ga", 0.5, 0.8333, 0.1604], ["Ga", 0.5, 0.3333, 0.1604], ["Ga", 0.6667, 0.6667, 0.1604], ["Ga", 0.8333, 1.0, 0.1604], ["Ga", 0.6667, 0.1667, 0.1604], ["Ga", 0.8333, 0.5, 0.1604], ["Ga", 0.0, 0.8333, 0.1604], ["Ga", 1.0, 0.3333, 0.1604], ["N", 0.0, 0.5, 0.1736], ["N", 0.1667, 0.8333, 0.1736], ["N", 0.0, 0.0, 0.1736], ["N", 0.1667, 0.3333, 0.1736], ["N", 0.3333, 0.6667, 0.1736], ["N", 0.3333, 0.1667, 0.1736], ["N", 0.5, 0.5, 0.1736], ["N", 0.6667, 0.8333, 0.1736], ["N", 0.5, 0.0, 0.1736], ["N", 0.6667, 0.3333, 0.1736], ["N", 0.8333, 0.6667, 0.1736], ["N", 0.8333, 0.1667, 0.1736], ["Ga", 0.0, 0.5, 0.2139], ["Ga", 0.1667, 0.8333, 0.2139], ["Ga", 0.0, 0.0, 0.2139], ["Ga", 0.1667, 0.3333, 0.2139], ["Ga", 0.3333, 0.6667, 0.2139], ["Ga", 0.3333, 0.1667, 0.2139], ["Ga", 0.5, 0.5, 0.2139], ["Ga", 0.6667, 0.8333, 0.2139], ["Ga", 0.5, 0.0, 0.2139], ["Ga", 0.6667, 0.3333, 0.2139], ["Ga", 0.8333, 0.6667, 0.2139], ["Ga", 0.8333, 0.1667, 0.2139], ["N", 0.1667, 0.6667, 0.2271], ["N", 0.3333, 1.0, 0.2271], ["N", 0.1667, 0.1667, 0.2271], ["N", 0.3333, 0.5, 0.2271], ["N", 0.5, 0.8333, 0.2271], ["N", 0.5, 0.3333, 0.2271], ["N", 0.6667, 0.6667, 0.2271], ["N", 0.8333, 1.0, 0.2271], ["N", 0.6667, 0.1667, 0.2271], ["N", 0.8333, 0.5, 0.2271], ["N", 0.0, 0.8333, 0.2271], ["N", 1.0, 0.3333, 0.2271], ["H", 0.3333, 1.0, 0.2481], ["H", 0.1667, 0.1667, 0.2481], ["H", 0.3333, 0.5, 0.2481], ["H", 0.5, 0.8333, 0.2481], ["H", 0.6667, 0.6667, 0.2481], ["H", 0.6667, 0.1667, 0.2481], ["H", 0.8333, 0.5, 0.2481], ["H", 0.0, 0.8333, 0.2481], ["H", 1.0, 0.3333, 0.2481], ["N", 0.7404, 0.556, 0.762], ["Al", 0.3066, 0.4048, 0.8016], ["O", 0.4378, 0.5231, 0.8236], ["O", 0.4911, 0.7518, 0.6638], ["O", 0.1199, 0.7915, 0.8544], ["N", 0.3654, 0.0756, 0.8635], ["N", 0.8224, 0.2722, 0.9148], ["Al", 0.4216, 0.1974, 0.7904], ["O", 0.1692, 0.6975, 0.7663], ["Al", 0.1036, 0.4361, 0.8376], ["O", 0.1144, 0.8986, 0.6647], ["O", 0.3928, 0.7632, 0.8062], ["O", 0.6408, 0.1687, 0.7074], ["O", 0.3052, 0.0932, 0.618], ["O", 0.1316, 0.4404, 0.9152], ["Al", 0.5896, 0.8952, 0.745], ["O", 0.3361, 0.6818, 0.6146], ["O", 0.1872, 0.6805, 0.6627], ["O", 0.559, 0.0204, 0.832], ["O", 0.3187, 0.3003, 0.8907], ["Al", 0.6603, 0.1925, 0.8961], ["N", 0.6653, 0.2789, 0.8653], ["O", 0.7847, 0.9725, 0.8562], ["Al", 0.8191, 0.8123, 0.628], ["O", 0.1379, 0.3168, 0.6154], ["O", 0.9125, 0.2167, 0.7106], ["Al", 0.5129, 0.1808, 0.9511], ["O", 0.6378, 0.8263, 0.9609], ["Ca", 0.7733, 0.7846, 0.7644], ["O", 0.4965, 0.2501, 0.7573], ["O", 0.5333, 0.9719, 0.768], ["O", 0.4334, 0.4505, 0.737], ["O", 0.2674, 0.5957, 0.7239], ["Ca", 0.9185, 0.4748, 0.7782], ["O", 0.609, 0.0094, 0.8934], ["Al", 0.1356, 0.6605, 0.877], ["O", 0.8563, 0.7465, 0.8346], ["Al", 0.9935, 0.3188, 0.6282], ["Al", 0.1603, 0.5776, 0.9359], ["O", 0.67, 0.7801, 0.8069], ["Al", 0.1811, 0.0187, 0.9482], ["O", 0.5373, 0.0272, 0.6164], ["O", 0.9735, 0.5627, 0.727], ["Ca", 0.3796, 0.543, 0.8819], ["Al", 0.5766, 0.4244, 0.7445], ["Al", 0.1561, 0.6711, 0.7313], ["O", 0.4006, 0.9749, 0.6641], ["Ca", 0.441, 0.0438, 0.7336], ["Al", 0.8964, 0.153, 0.7445], ["O", 0.5114, 0.1832, 0.9157], ["Al", 0.9854, 0.3092, 0.8978], ["O", 0.5066, 0.0252, 0.9614], ["Al", 0.1426, 0.1511, 0.8926], ["O", 0.0297, 0.4953, 0.616], ["Al", 0.7905, 0.2216, 0.6847], ["O", 0.3508, 0.1636, 0.9632], ["Al", 0.5256, 0.1651, 0.8428], ["O", 0.507, 0.5561, 0.6181], ["Ca", 0.6899, 0.4794, 0.6437], ["O", 0.8133, 0.6636, 0.6135], ["Al", 0.5017, 0.7057, 0.8223], ["Ca", 0.2687, 0.5355, 0.6816], ["O", 0.5543, 0.724, 0.748], ["O", 0.135, 0.3213, 0.8155], ["O", 0.3127, 0.65, 0.9606], ["O", 0.8367, 0.1779, 0.6129], ["O", 0.4927, 0.5272, 0.9622], ["Al", 0.5015, 0.7054, 0.6296], ["O", 0.7398, 0.3349, 0.6682], ["Al", 0.2365, 0.6372, 0.7905], ["Al", 0.3883, 0.576, 0.7452], ["O", 0.8499, 0.1909, 0.9653], ["O", 0.0456, 0.15, 0.7582], ["O", 0.9002, 0.252, 0.7742], ["Al", 0.1428, 0.9457, 0.6292], ["Ca", 0.2597, 0.2301, 0.7406], ["O", 0.094, 0.5358, 0.811], ["Al", 0.9583, 0.86, 0.6845], ["O", 0.035, 0.0234, 0.9614], ["O", 0.8478, 0.4982, 0.8253], ["Al", 0.8138, 0.8781, 0.8291], ["N", 0.081, 0.0609, 0.8596], ["Al", 0.2332, 0.8442, 0.6778], ["O", 0.6798, 0.3212, 0.9632], ["Al", 0.3388, 0.2495, 0.6808], ["Ca", 0.7999, 0.0355, 0.9294], ["Al", 0.4591, 0.947, 0.8008], ["O", 0.9508, 0.5541, 0.8723], ["O", 0.3521, 0.0197, 0.7967], ["O", 0.9969, 0.1569, 0.9042], ["Al", 0.4889, 0.6692, 0.9478], ["O", 0.2972, 0.5227, 0.7771], ["Ca", 0.6594, 0.5173, 0.8126], ["Al", 0.8395, 0.3869, 0.8548], ["O", 0.692, 0.0409, 0.6645], ["Al", 0.6936, 0.0285, 0.6283], ["O", 0.5412, 0.2823, 0.8162], ["O", 0.5187, 0.7621, 0.8561], ["O", 0.0005, 0.4943, 0.9601], ["Al", 0.0084, 0.1949, 0.7912], ["N", 0.9589, 0.2982, 0.8581], ["O", 0.9255, 0.0501, 0.8135], ["O", 0.6642, 0.45, 0.7107], ["Al", 0.6115, 0.9435, 0.8599], ["O", 0.8104, 0.77, 0.6624], ["N", 0.6792, 0.857, 0.6169], ["Al", 0.1853, 0.9785, 0.8544], ["O", 0.2125, 0.0612, 0.9135], ["O", 0.1535, 0.8034, 0.6137], ["O", 0.7713, 0.9731, 0.7416], ["Al", 0.0279, 0.1974, 0.6864], ["Al", 0.478, 0.1442, 0.6343], ["O", 0.6044, 0.2939, 0.6142], ["O", 0.4648, 0.7001, 0.9149], ["O", 0.2279, 0.8328, 0.713], ["Al", 0.8298, 0.5878, 0.7272], ["Al", 0.5181, 0.9209, 0.6769], ["O", 0.9939, 0.9514, 0.6162], ["Ca", 0.4144, 0.8763, 0.92], ["O", 0.4787, 0.271, 0.6596], ["N", 0.2157, 0.3001, 0.6874], ["O", 0.5296, 0.8931, 0.7113], ["Al", 0.38, 0.179, 0.8932], ["O", 0.402, 0.1938, 0.7071], ["O", 0.1904, 0.7093, 0.9113], ["O", 0.9575, 0.0158, 0.6876], ["O", 0.3089, 0.2651, 0.7874], ["Al", 0.8431, 0.33, 0.9489], ["Al", 0.9442, 0.66, 0.8439], ["Ca", 0.7161, 0.8496, 0.6982], ["O", 0.1783, 0.869, 0.9613], ["O", 0.2099, 0.5687, 0.8612], ["Al", 0.9579, 0.1224, 0.8501], ["Al", 0.1735, 0.6628, 0.6275], ["O", 0.9585, 0.2752, 0.6625], ["Al", 0.595, 0.2851, 0.693], ["O", 0.8775, 0.7596, 0.7144]]}, "definitions": "The barrier for holes is the channel's valence edge less the insulator's, and that for electrons is the insulator's conduction edge less the channel's. By our own rule, the glass's valence edge passes over one filled level for every 20 anions, which in oxides usually puts it 0.2 to 0.7 eV under the highest, and with nitrogen can put it further. Its conduction edge passes over up to as many empty levels that are spread over fewer than ten atoms.", "run_times": ["r²SCAN and HSE06 on the channel's crystal (4 atoms): 11 s on 16 vCPUs (Intel Xeon).", "melt, quench and vibrations of the glass with PET-MAD, 6 runs (126 atoms): 2,311 to 3,061 s each on 4 vCPUs (AMD EPYC).", "r²SCAN relaxation of the glass in the DFT code, 6 runs (126 atoms): 207 to 942 s each on 16 vCPUs (Intel Xeon).", "levels of the glass in the DFT code, once with HSE06 and twice with dielectric-dependent PBE0, 6 runs (126 atoms): 254 to 383 s each on 16 vCPUs (Intel Xeon).", "melt and quench of the insulator on the channel with PET-MAD, 10 runs (305 atoms): 667 to 3,592 s each on 16 vCPUs (AMD EPYC, Intel Xeon).", "r²SCAN relaxation of the stack in the DFT code, 10 runs (395 atoms): 414 to 1,340 s each on 16 vCPUs (Intel Xeon)."]}